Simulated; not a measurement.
{"formula": "SrHfVO5", "space_group": "C2/c", "property": "refractive index and optical absorption", "method": {"name": "r²SCAN+U by independent particles, moved to HSE06's gap, without excitons, local fields, phonons or spin–orbit coupling", "program": "dft", "known_error": "We have no test on magnets, and in our tests on 54 other crystals with direct gaps over 1.2 eV, it missed the refractive index measured below the gap by 3% on average."}, "notes": ["HSE06 can hold up moments and open a false gap in a compound that is really a metal, as many with one d electron or a mixed valence are.", "The onsets share the error of HSE06's gap. In our tests on seven magnetic oxides of Ti or V, HSE06's gap was 0.9 to 2.2 eV wider than the measured one.", "The remaining notes are on the crystal's structure and ground state.", "r²SCAN+U can choose the wrong magnetic order, or give one to a crystal that really has none.", "A U can give moments to a compound with one d electron that really has none, as it does the metal SrVO₃, and VO₂, whose ions really pair."], "caution": "Some of these results are doubtful; see the notes after them.", "values": {"refractive_index_at_long_wavelengths": 1.94, "electronic_permittivity": 3.77, "refractive_index_at_589_nm": 1.99, "refractive_index_at_589_nm_by_polarisation": {"at 7° from a": 1.95, "nearly perpendicular to the ab plane": 1.99, "along b": 2.03}, "birefringence_at_long_wavelengths": 0.082, "birefringence_at_589_nm": 0.086, "abbe_number": null, "onset_of_direct_absorption_at_1_per_μm_eV": 2.75, "onset_above_band_gap_eV": 0.33, "onset_of_direct_absorption_at_10_per_μm_eV": 5.46, "direct_absorption_at_589_nm_per_μm": 0, "efficiency_of_an_ideal_solar_cell_0.5_μm_thick_by_direct_absorption_percent": 5.6}, "structure": {"cell": {"a": 6.863, "b": 9.468, "c": 7.537, "beta": 112.28}, "sites": [["Sr", "4e", 0, 0.3279, 0.25], ["Hf", "4a", 0, 0, 0], ["V", "4e", 0, 0.6792, 0.25], ["O", "4e", 0, 0.0733, 0.25], ["O", "8f", 0.0953, 0.2053, 0.61], ["O", "8f", 0.1785, 0.4412, 0.915]], "relaxed_in": "r²SCAN+U (U = 1 eV on V)", "starting_structure": "a calculated one from the Alexandria database"}, "ground_state": {"method": "r²SCAN+U", "program": "dft", "energy_above_hull_meV_per_atom": 66, "magnetic_order": "ferromagnetic", "kind_of_order_is_decided_in_this_method": false}, "notes_on_the_results": {"notes": ["Every transition is moved up by 1.64 eV, which makes the least direct gap 2.51 eV, as in HSE06. The band gap in HSE06 is 2.42 eV, and without phonons nothing is absorbed between the two.", "The transition across r²SCAN+U's least direct gap, at Γ, is forbidden or nearly so: its Kane energy 2|p|²/m is under 0.01 eV. No transition at that point up to 3.0 eV higher has a mean Kane energy of 1 eV.", "Some polarisation reaches 1 per μm at 2.67 eV, and at 2.89 eV all of them do, a spread of 0.22 eV. The first polarisation lies at 24° from c and the last nearly perpendicular to the ab plane, 53° apart.", "Up to 10 eV, the mean ε₂, smoothed by 0.1 eV, has peaks of 0.44 at 3.0 eV, 0.57 at 4.3 eV and 5.7 at 9.2 eV.", "The mean index rises by 0.0564 from 656 to 486 nm, for an Abbe number of 17.6, which doesn't count, since the crystal absorbs at or near those wavelengths.", "Sunlight (AM1.5G) offers 7.2 mA/cm² above the band gap of 2.42 eV, of which a film 500 nm thick on a mirror, with no reflection at its front, absorbs 2.9 by direct transitions. With only the radiative loss of a perfect absorber with that gap, a film's efficiency would be 5.6%. That is as uncertain as the absorption near the edge.", "The shift exceeds the gap that it corrects, so the strength of the absorption near the edge is uncertain. Where that absorption is strong, the index is uncertain too, even at long wavelengths. In a magnet one shift for all transitions is crude, and those within an ion's own shell, which colour many such crystals, are missing.", "The remaining notes are on the crystal's structure and ground state.", "The magnetic order is undecided, since the lowest states are too close to rank with confidence.", "The gap depends on the order: in r²SCAN+U and on the same k-points, another state, with opposed spins and no net moment, has a gap that is 0.31 eV wider."]}, "run_times": {"this_property": ["HSE06 single point with band energies (16 atoms, 30 k-points, bands at 4 k-points, spin-polarised): 52 s on 16 vCPUs (AMD EPYC).", "r²SCAN+U single point with independent-particle optics, 2 runs (16 atoms, 180 k-points, spin-polarised): 56 s (1 k-point for the optics, 51 empty bands) and 12 min (79 empty bands, k·p interpolation between the k-points) on 16 vCPUs (AMD EPYC).", "Together these used 3.6 vCPU-hours."]}}